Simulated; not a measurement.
{"formula": "Mo3Co3N", "space_group": "Fd-3m", "property": "magnetocrystalline anisotropy and orbital moments", "method": {"name": "r²SCAN with spin–orbit coupling, by second variation with a local stand-in for r²SCAN's exchange–correlation kernel in the spins' response", "program": "dft", "known_error": "We haven't tested its orbital moments against measurements."}, "notes": ["Orbital moments are means over a site's atoms, within atomic spheres, in second variation, and positive where parallel to the atom's spin.", "The finest k-mesh has 125 points, with 183 empty bands and a smearing of 0.1 eV.", "An element's sites are numbered as they come in the structure.", "The remaining notes are on the crystal's structure and ground state.", "r²SCAN can give a metal moments that are too large, or that the real one lacks, and can choose the wrong order.", "r²SCAN puts the magnetic metals Cr, Fe and Co too low in energy beside many of their compounds, so this crystal's energy above the hull may be too high."], "values": {"anisotropy_constant_MJ_per_m3": null, "spin_magnetisation_T": 0.84, "orbital_moments_μB": {"spins along a": {"Mo": -0.004, "Co1": 0.08, "Co2": 0.069}}}, "structure": {"origin_choice": 2, "cell": {"a": 11.014}, "sites": [["Mo", "48f", 0.429, 0.125, 0.125], ["Co", "16c", 0, 0, 0], ["Co", "32e", 0.2051, 0.2051, 0.2051], ["N", "16d", 0.5, 0.5, 0.5]], "relaxed_in": "r²SCAN", "starting_structure": "a calculated one from the Materials Project"}, "ground_state": {"method": "r²SCAN", "program": "dft", "energy_above_hull_meV_per_atom": 12, "magnetic_order": "ferromagnetic"}, "notes_on_the_results": {"notes": ["Spin–orbit coupling is added to the collinear state by second variation. In r²SCAN the spin moments within atomic spheres are Mo 0.14, Co1 1.96, Co2 1.86 μB.", "The crystal and its order are cubic, so to second order in the coupling no direction is favoured. The fourth-order constant that is left isn't calculated. In a metal it is usually some hundredths of a MJ/m³, but can be much more where an atom has a large orbital moment."]}, "run_times": {"this_property": ["r²SCAN single point with force-theorem magnetic anisotropy (28 atoms, 5×5×5 k-mesh, spin-polarised): 78 s on 16 vCPUs (AMD EPYC)."]}}